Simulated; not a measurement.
{"formula": "Zn3O(SO4)2", "space_group": "P2_1/m", "property": "point defect", "of": {"defect": "N on O's site", "site": ["O", "2e", 0.1301, 0.25, 0.008]}, "method": {"name": "HSE06 supercell at one k-point, with the atoms held where r²SCAN left them after a search in PBEsol, and corrected for its size", "program": "VASP 6.6.1, with our DFT code for the band gap and the permittivities, and pydefect 0.10.1 for the correction"}, "notes": ["Each charge's spin was chosen at a k-point that splits degenerate levels, and in PBEsol unless another came close there, so a higher one may be the true one. Only the nearest neighbours are listed, so longer bonds may be left out.", "The remaining notes are on the crystal's structure and ground state.", "The gap in r²SCAN is typically 20 to 30% too narrow, by our tests."], "caution": "Some of these results are doubtful; see the notes after them.", "values": {"host_band_gap_eV": 5.62, "stable_charges": [1, 0, -1], "transition_levels": [{"charges": "+1/0", "above_valence_band_eV": 0.56, "below_conduction_band_eV": 5.06}, {"charges": "0/-1", "above_valence_band_eV": 1.79, "below_conduction_band_eV": 3.83}]}, "structure": {"cell": {"a": 7.397, "b": 6.651, "c": 7.934, "beta": 117.83}, "sites": [["Zn", "2a", 0, 0, 0], ["Zn", "2e", 0.1662, 0.25, 0.7778], ["Zn", "2e", 0.3743, 0.25, 0.2572], ["S", "2e", 0.5556, 0.25, 0.7143], ["S", "2e", 0.8489, 0.25, 0.3], ["O", "2e", 0.1301, 0.25, 0.008], ["O", "2e", 0.3983, 0.25, 0.5135], ["O", "2e", 0.4529, 0.25, 0.8351], ["O", "2e", 0.6333, 0.25, 0.2556], ["O", "2e", 0.9775, 0.25, 0.506], ["O", "4f", 0.1085, 0.5698, 0.7869], ["O", "4f", 0.3108, 0.5703, 0.2422]], "relaxed_in": "r²SCAN", "starting_structure": "a measured one from the Crystallography Open Database"}, "ground_state": {"method": "r²SCAN", "program": "our DFT code", "energy_above_hull_meV_per_atom": 6, "magnetic_order": "none"}, "notes_on_the_results": {"notes": ["Charges from +1 to −1 were calculated, in a supercell of 84 atoms whose images lie 9.9 Å apart. There, at one mean-value k-point, away from Γ, VASP relaxed twelve defect structures with PBEsol, and then, with r²SCAN, the best at each charge that the defect held. A relaxation stops, often at its first step in the second functional, once it is predicted to gain under 4 meV more in the first or 8 meV in the second, and that gain is counted. One that runs out of steps may have up to 50 meV left. The size correction (after Kumagai and Oba) uses a static permittivity of 7.2 to 14.0 by axis. Of three sites it is on the one that is lowest at a charge of −1, by 0.18 and 0.32 eV in PBEsol. Its other charges were started only there, and on another site its levels may differ. Of the seven sites that O has, only three were calculated.", "VASP then ran HSE06 on three of the defect's structures and on the perfect cell, with the atoms held. Those are the states that were stable in r²SCAN or might become so, and the hybrid hasn't tested any other charge. The valence-band top is the perfect cell's highest level, moved by r²SCAN's step from its k-point to the true top, and the gap of 5.6 eV is HSE06's by our DFT code.", "As the Fermi level rises through the gap, the defect's charge goes from +1 to 0, then −1. (+1/0) lies 0.56 eV above the valence-band top and 5.06 eV below the conduction-band bottom. (0/−1) lies 1.79 eV above the valence-band top and 3.83 eV below the conduction-band bottom.", "Counting from the valence-band top, the study from r²SCAN's energies, in the same gap, has (+1/0) at 1.01 eV; (0/−1) at 1.95 eV.", "At a charge of −1, it has 4 Zn at 1.86 to 1.90 Å, where O had 4 Zn at 1.91 to 1.97 Å. At a charge of 0, with one unpaired electron and 67% of the atoms' spin on one N, it has 4 Zn at 1.90 to 1.97 Å, where O had 4 Zn at 1.91 to 1.97 Å. At a charge of +1, with two unpaired electrons and 54% of the atoms' spin on one N, it has 4 Zn at 1.96 to 1.99 Å, where O had 4 Zn at 1.91 to 1.97 Å.", "At a charge of +1, HSE06 leaves a force of 0.7 eV/Å, net of any in the perfect cell, on an atom, so that state might gain up to some tenths of an eV by relaxing.", "HSE06 often makes so wide a gap too narrow, by a few tenths of an eV or, in the widest, by over 2 eV, so levels may lie further from one edge or both than is given, and one just inside the true gap may be missed."], "on_the_method": {"known_error": "Only two deep acceptors' levels were checked, which were 0.06 and 0.13 eV deeper than measured."}}, "run_times": {"this_property": ["Our DFT code, r²SCAN single point (28 atoms, 36 k-points): 11 s on 4 vCPUs (AMD EPYC).", "Our DFT code, HSE06 single point (28 atoms, 20 k-points): 59 s on 16 vCPUs (AMD EPYC).", "Our DFT code, r²SCAN single point with band energies (28 atoms, 64 k-points, bands at 4 k-points): 9 s on 16 vCPUs (AMD EPYC).", "Our DFT code, r²SCAN DFPT Γ-point phonons, permittivity and Born charges with their ground state (28 atoms, 36 k-points, further k-points of its own for the field's response): 91 s on 16 vCPUs (AMD EPYC).", "pydefect, finite-size charge corrections, 13 runs: 2 to 3 s each on 4 vCPUs (AMD EPYC), summing to 30 s.", "Its runs, timed or not, include those on the perfect crystal, and the semilocal search for the defect's structures."]}}